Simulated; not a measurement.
{"series": "The size of Sn on a site in metals", "what_changes": "the host", "about": "These values are gathered from the members' own records, and the series may have further members that aren't given here. A pair of members is compared in the methods that have both. The methods disagree on it if two put it in opposite orders, each by more than any stated margin, and it's otherwise too close to tell if one is within that margin. Signs are counted likewise. A percentage is null where the mean size is within the margin. Agreement between methods doesn't show that they're right.", "quantities": [{"quantity": "the relaxation volume, in Å³", "methods_and_checks": ["Plane-wave PAW DFT, from supercells' stresses, with each method on its own lattice. On about 4×4×4 k-points the main method (PBEsol, or RPBE in Fe, Co and Ni) missed 63 measured volumes of solutes and vacancies in elemental metals by just over 25% of their mean size on average, with every clear sign right, which narrowly fails a mark that was set beforehand. It was worst in iron and for both vacancies that were checked, whose contractions came out about twice the measured ones. No compound was checked. The series' departures from straight lines depend on the k-mesh, and are unsure."], "members": [{"member": "bcc Fe", "RPBE": 12.2, "PBEsol": 8.7}, {"member": "bcc Mo", "PBEsol": 3.8, "r²SCAN": 3.9, "RPBE": 4.3}, {"member": "bcc Nb", "PBEsol": 2.8, "r²SCAN": 2.9, "RPBE": 3.2}, {"member": "bcc Ta", "PBEsol": 3.0, "r²SCAN": 3.0, "RPBE": 3.3}, {"member": "bcc W", "PBEsol": 3.4, "r²SCAN": 3.6, "RPBE": 4.0}, {"member": "fcc Ag", "note": "In this host even 6×6×6 k-points leave a solute's relaxation volume somewhat uncertain.", "PBEsol": 6.1, "r²SCAN": 5.7, "RPBE": 5.6}, {"member": "fcc Al", "PBEsol": 11.1, "r²SCAN": 11.0, "RPBE": 12.6}, {"member": "fcc Au", "PBEsol": 5.2, "r²SCAN": 4.9, "RPBE": 5.7}, {"member": "fcc Co", "RPBE": 9.0, "PBEsol": 8.0}, {"member": "fcc Ir", "PBEsol": 4.8, "r²SCAN": 4.8, "RPBE": 5.3}, {"member": "fcc Ni", "RPBE": 9.1, "PBEsol": 8.4}, {"member": "fcc Pt", "PBEsol": 3.9, "RPBE": 4.3}, {"member": "fcc Rh", "PBEsol": 5.4, "r²SCAN": 5.4, "RPBE": 5.9}, {"member": "hcp Co", "RPBE": 9.0, "PBEsol": 8.0}, {"member": "hcp Ru", "PBEsol": 5.8, "r²SCAN": 5.9, "RPBE": 6.4}, {"member": "hcp Ti", "PBEsol": 3.6, "r²SCAN": 3.4, "RPBE": 3.7}], "agreement": {"margin": 0.7, "PBEsol against RPBE": {"on_each_member's_sign": {"agree": 16, "disagree": 0}, "on_each_pair's_order": {"agree": 93, "disagree": 0, "too_close_to_tell": 27}, "mean_difference": -0.725, "mean_absolute_difference_as_percent_of_the_mean_size": 12.2, "mean_absolute_difference_in_changes_between_members_as_percent_of_their_mean_size": 23.2}, "r²SCAN against RPBE": {"on_each_member's_sign": {"agree": 11, "disagree": 0}, "on_each_pair's_order": {"agree": 38, "disagree": 0, "too_close_to_tell": 17}, "mean_difference": -0.5, "mean_absolute_difference_as_percent_of_the_mean_size": 9.5, "mean_absolute_difference_in_changes_between_members_as_percent_of_their_mean_size": 16.4}}}]}